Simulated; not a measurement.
{"formula": "La2ZnNiO6", "space_group": "R-3", "property": "phonon spectrum", "method": {"name": "harmonic phonons by finite displacements in r²SCAN+U", "program": "The DFT code for the forces and phonopy 4.13 for the interpolation, with our own scripts for the force constants and sums", "known_error": "In our tests of r²SCAN on insulators without moments, the highest optical frequency at Γ, without any longitudinal shift, was typically 1.3% from the measured one (91 crystals) and the entropy at 298 K 1.2% (62), with nine in ten within about 6 and 4%, but one soft polar mode was 30% too low."}, "notes": ["The force constants are from frozen waves at 4 distinct wavevectors, on a superlattice that is at least 10 Å across.", "The LO–TO splitting is from Born charges and ε∞ found by perturbation theory with r²SCAN+U.", "The sums over the modes are given whether or not the crystal survives to each temperature, and leave out anharmonicity and thermal expansion.", "An instability between the calculated wavevectors could be missed, as could a weak one to a uniform strain.", "The Debye temperature is that of a Debye spectrum with the same mean frequency, and can lie far from the usual one, which rests on the sound waves.", "The dispersion's lines are in the reciprocal axes of the conventional cell, and run from Γ up to the wave that doubles the primitive cell. A point with * is interpolated, which is least sure for the lowest branches, and can make a real mode imaginary. At ζ = 0 the longitudinal modes have their shift for that direction.", "Wavevectors q are in the reciprocal axes of the conventional cell.", "The remaining notes are on the crystal's structure and ground state.", "In a compound of low-spin Fe, Co or Ni without moments, the gap in r²SCAN+U can be too wide as well as too narrow."], "values": {"has_imaginary_modes": false, "highest_frequency_cm-1": 676, "optical_frequencies_at_gamma_cm-1": [67, 67, 126, 137, 163, 163, 164, 164, 224, 234, 234, 249, 283, 283, 363, 387, 396, 418, 418, 436, 436, 520, 520, 580, 597, 597, 659], "frequencies_at_zone_boundary_cm-1": {"q = (0, 1/2, 1)": [69, 81, 96, 114, 126, 132, 167, 172, 190, 197, 206, 230, 254, 270, 293, 306, 323, 337, 369, 383, 409, 440, 472, 477, 521, 568, 588, 591, 596, 626], "q = (1/2, 0, 1/2)": [73, 89, 104, 109, 109, 128, 142, 158, 174, 187, 215, 219, 220, 265, 270, 285, 326, 345, 368, 393, 401, 422, 482, 490, 520, 522, 564, 575, 640, 676], "q = (0, 0, 3/2)": [103, 103, 113, 113, 116, 128, 190, 190, 195, 195, 217, 220, 220, 260, 277, 322, 322, 344, 395, 395, 423, 423, 430, 450, 512, 512, 575, 575, 629, 675]}, "dispersion_cm-1": {"(ζ, 0, 0)": {"ζ = 0": [0, 0, 0, 67, 67, 126, 137, 163, 164, 164, 184, 224, 234, 249, 265, 283, 320, 363, 387, 396, 418, 418, 436, 471, 520, 520, 580, 597, 656, 659], "ζ = 3/4*": [80, 90, 107, 112, 124, 137, 169, 172, 181, 192, 204, 217, 243, 255, 279, 299, 325, 358, 378, 401, 405, 419, 454, 472, 515, 524, 564, 596, 629, 662], "ζ = 3/2": [69, 81, 96, 114, 126, 132, 167, 172, 190, 197, 206, 230, 254, 270, 293, 306, 323, 337, 369, 383, 409, 440, 472, 477, 521, 568, 588, 591, 596, 626]}, "(ζ, ζ, 0)": {"ζ = 0": [0, 0, 0, 67, 67, 126, 137, 163, 164, 164, 184, 224, 234, 249, 265, 283, 320, 363, 387, 396, 418, 418, 436, 471, 520, 520, 580, 597, 656, 659], "ζ = 1/3*": [72, 88, 92, 109, 117, 136, 166, 170, 180, 199, 214, 218, 244, 248, 288, 298, 313, 349, 375, 395, 409, 429, 473, 482, 519, 544, 564, 584, 631, 650], "ζ = 1/2": [69, 81, 96, 114, 126, 132, 167, 172, 190, 197, 206, 230, 254, 270, 293, 306, 323, 337, 369, 383, 409, 440, 472, 477, 521, 568, 588, 591, 596, 626]}, "(0, 0, ζ)": {"ζ = 0": [0, 0, 0, 67, 67, 126, 163, 163, 164, 164, 180, 234, 234, 249, 283, 283, 293, 363, 388, 403, 418, 418, 436, 436, 520, 520, 597, 597, 647, 659], "ζ = 3/4*": [64, 64, 111, 111, 113, 118, 168, 168, 178, 178, 178, 230, 230, 259, 285, 301, 301, 359, 407, 407, 407, 427, 431, 431, 514, 514, 587, 587, 635, 670], "ζ = 3/2": [103, 103, 113, 113, 116, 128, 190, 190, 195, 195, 217, 220, 220, 260, 277, 322, 322, 344, 395, 395, 423, 423, 430, 450, 512, 512, 575, 575, 629, 675]}}, "density_of_states": {"bin_width_cm-1": 40, "percent_of_modes": [0, 4, 11, 7, 12, 8, 6, 7, 5, 7, 7, 5, 4, 4, 7, 3, 3]}, "mean_frequency_cm-1": 317, "mean_frequency_by_element_cm-1": {"La": 129, "Zn": 207, "Ni": 361, "O": 391}, "debye_temperature_of_the_mean_frequency_K": 608, "widest_gap_cm-1": 18, "branch_groups": [{"branches": 17, "range_cm-1": [0, 327], "kinetic_energy_percent": {"O": 40, "La": 35, "Zn": 17}}, {"branches": 7, "range_cm-1": [337, 493], "kinetic_energy_percent": {"O": 86, "Ni": 12}}, {"branches": 6, "range_cm-1": [511, 676], "kinetic_energy_percent": {"O": 87, "Ni": 12}}], "zero_point_energy_meV_per_atom": 59.0, "vibrational_free_energy_meV_per_atom": {"50 K": 59, "100 K": 57, "200 K": 46, "298 K": 28, "600 K": -66, "1000 K": -247}, "vibrational_entropy_J_per_K_mol_atoms": {"50 K": 1.5, "100 K": 5.6, "200 K": 14.4, "298 K": 21.7, "600 K": 37.1, "1000 K": 49.4}, "isochoric_heat_capacity_J_per_K_mol_atoms": {"50 K": 3.4, "100 K": 9.0, "200 K": 16.4, "298 K": 20.0, "600 K": 23.5, "1000 K": 24.4}, "isochoric_specific_heat_at_298_K_J_per_g_K": 0.402, "mean_on_site_force_constant_N_per_m": {"La": 169, "Zn": 184, "Ni": 533, "O": 168}, "rms_displacement_along_one_axis_at_298_K_Å": {"La": 0.073, "Zn": 0.067, "Ni": 0.054, "O": 0.091}, "rms_displacement_along_one_axis_at_0_K_Å": {"La": 0.034, "Zn": 0.038, "Ni": 0.032, "O": 0.059}, "rms_displacement_by_axis_at_298_K_Å": {"La": {"c": 0.072, "perpendicular to c": 0.074}, "Zn": {"c": 0.067, "perpendicular to c": 0.067}, "Ni": {"c": 0.054, "perpendicular to c": 0.054}, "O": {"c": 0.098, "perpendicular to c": 0.088}}}, "structure": {"cell": {"a": 5.503, "c": 13.16}, "sites": [["La", "6c", 0, 0, 0.2508], ["Zn", "3a", 0, 0, 0], ["Ni", "3b", 0, 0, 0.5], ["O", "18f", 0.0155, 0.4517, 0.2478]], "relaxed_in": "r²SCAN+U (U = 2.4 eV on Ni)", "starting_structure": "a calculated one from the Materials Project"}, "ground_state": {"method": "r²SCAN+U", "program": "dft", "energy_above_hull_meV_per_atom": 2, "magnetic_order": "none"}, "notes_on_the_results": {"notes": ["The optical frequencies at Γ are without the shift of the longitudinal modes, which takes none above the highest.", "The zone's boundary is listed only where a wave doubles the cell. The softest mode there has 78% of its kinetic energy on La and 22% on O. O moves furthest."]}, "run_times": {"this_property": ["r²SCAN+U single point, 13 runs (10 atoms, 6×6×6 k-mesh): 15 to 32 s each on 4 vCPUs (AMD EPYC), summing to 6.4 min.", "r²SCAN+U single point, 38 runs (20 atoms, 108 k-points): 14 to 19 s each on 16 vCPUs (AMD EPYC), summing to 10 min.", "r²SCAN+U DFPT permittivity and Born charges with their ground state (10 atoms, 5×5×5 k-mesh, further k-points of its own for the field's response): 22 s on 16 vCPUs (AMD EPYC).", "phonopy, phonon spectrum and thermal properties from given force constants (10 atoms): 3 s on 4 vCPUs (AMD EPYC).", "phonopy, phonon density of states from given force constants (10 atoms): 2 s on 4 vCPUs (AMD EPYC).", "phonopy, phonon dispersion from given force constants (10 atoms): 2 s on 4 vCPUs (AMD EPYC).", "Together these used 3.2 vCPU-hours."]}}